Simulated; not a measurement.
{"formula": "Cs2Pa3NpO12", "space_group": "R-3m", "property": "band gap", "method": {"name": "HSE06, without phonons or spin–orbit coupling, but for the values that name the coupling", "program": "dft", "known_error": "In our three tests on gaps that end in an empty f level, HSE06 without spin–orbit coupling lay 0 to 1.1 eV above the measured optical gap."}, "notes": ["The change that spin–orbit coupling makes to the gap is from HSE06 made self-consistent with it.", "Coordinates of k are in the reciprocal axes of the conventional cell.", "The remaining notes are on the crystal's structure and ground state.", "Few compounds of Pa have been made, so a missing competing phase is likelier than usual.", "The ground state's two gaps alone don't show whether spin–orbit coupling has inverted the bands."], "structure": {"cell": {"a": 7.985, "c": 19.739}, "sites": [["Cs", "6c", 0, 0, 0.3821], ["Pa", "9d", 0.5, 0, 0.5], ["Np", "3a", 0, 0, 0], ["O", "18h", 0.1193, 0.8807, 0.9419], ["O", "18h", 0.1276, 0.8724, 0.1904]], "relaxed_in": "r²SCAN", "starting_structure": "a calculated one from the Alexandria database"}, "values": {"band_gap_eV": 2.72, "gap_type": "direct", "valence_top_at": "zone-boundary point k = (0, 0, 1.5)", "conduction_bottom_at": "zone-boundary point k = (0, 0, 1.5)", "least_direct_gap_eV": 2.72, "band_gap_with_spin_orbit_eV": 2.33, "least_direct_gap_with_spin_orbit_eV": 2.33}, "ground_state": {"method": "r²SCAN", "program": "dft", "energy_above_hull_meV_per_atom": 27, "band_gap_eV": 1.08, "band_gap_with_spin_orbit_eV": 0.82, "magnetic_order": "none"}, "notes_on_the_results": {"notes": ["The conduction bands are as low at Γ, to within 0.01 eV."]}, "run_times": {"this_property": ["HSE06 single point with band energies, 3 runs (18 atoms): from 46 s (16 k-points, bands at 3 k-points) to 3.1 min (50 k-points, bands at 3 k-points) on 16 vCPUs, summing to 6.7 min.", "HSE06+SOC single point with band energies (18 atoms, 3×3×3 k-mesh, bands at 1 k-point): 7.0 min on 32 vCPUs (Intel Xeon).", "Together these used 5.5 vCPU-hours."]}}